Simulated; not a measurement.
{"formula": "CaMoO4", "space_group": "I4_1/a", "property": "the electronic and static permittivities, Born charges and optical vibrations at Γ", "method": {"name": "the dielectric response, starting from the crystal as relaxed in revPBE", "program": "our DFT code", "run_in": "revPBE", "as_run": ["Our DFT code calculated the response to a field and the vibrations at Γ by perturbation theory in revPBE, for the relaxed crystal."], "by_quantity": ["birefringence: revPBE, of the electrons alone, at long wavelengths; in size", "refractive index: revPBE, of the electrons alone, at long wavelengths"], "in_general": "Perturbation theory gives the electronic permittivity and, except in most magnets, the Born charges. Where it can't take the ground state's functional, another stands in. Harmonic vibrations give the ions' part. Against measurements, r²SCAN's electronic permittivity was typically 5% off (HSE06's 2%), at worst 31% high or 66% low, and the top frequency 3%. Across 120 crystals, r²SCAN's static permittivity was typically 4% off below 20, and 21% above. Our DFT code gives the electrons' response and force constants. A repeat uses VASP. Our own scripts take slopes where runs give only forces or Berry phases, impose symmetry and sum rules, find the modes, and apply Gonze and Lee's formulas."}, "notes": ["Our DFT code calculated the response to a field and the vibrations at Γ by perturbation theory in revPBE, for the relaxed crystal."], "structure": {"origin_choice": 2, "cell": {"a": 5.343, "c": 11.781}, "sites": [["Ca", "4a", 0, 0.25, 0.125], ["Mo", "4b", 0, 0.25, 0.625], ["O", "16f", 0.1417, 0.0067, 0.7074]], "relaxed_in": "revPBE", "starting_structure": "a measured one from the Crystallography Open Database"}, "values": {"electronic_permittivity": 3.73, "static_permittivity": 13.6, "refractive_index": 1.932, "birefringence": 0.002, "lowest_optical_vibration_at_Γ_in_cm⁻¹": 111, "highest_vibration_at_Γ_without_the_longitudinal_shift_in_cm⁻¹": 857, "highest_vibration_at_Γ_with_the_longitudinal_shift_in_cm⁻¹": 874}, "notes_on_the_results": {"notes": ["Electronic permittivity ε∞, with the ions held: 3.74 in the plane of a and b and 3.73 along c, with a mean of 3.73. Well below the gap and above the vibrations, the mean gives a refractive index of 1.932, and the birefringence is 0.002, with the lower index for a field along c.", "Born charges in e, as means over directions: Ca +2.95, Mo +4.17, O −1.78 (principal values −3.24, −1.13 and −0.97).", "Static permittivity, with the ions free and the cell held: 14.5 in the plane of a and b and 12.0 along c, with a mean of 13.6. Of the 9.89 that the ions add to the mean, 5.90 comes from the vibration at 155 cm⁻¹ (kinetic energy 74% Ca and 19% O) and 1.75 from that at 145 cm⁻¹ (78% Ca and 17% Mo). The lowest vibration that adds 0.1 or more is at 141 cm⁻¹ (89% O), and adds 0.17. The polar vibrations' mean frequency, weighted by what each adds and taken over inverse squares, is 167 cm⁻¹.", "Optical vibrations at Γ, without the longitudinal shift, run from 111 to 857 cm⁻¹, and number 33. The lowest one's kinetic energy is 74% Mo and 25% O, and the highest one's 100% O. With the field that a long polar wave brings, the highest frequency in any direction is 874 cm⁻¹, and that vibration's kinetic energy is 78% O and 21% Mo."]}, "run_times": {"this_calculation": ["Our DFT code, revPBE DFPT Γ-point phonons, permittivity and Born charges with their ground state (12 atoms, 75 k-points): 49 s on 16 vCPUs (Intel Xeon)."]}}